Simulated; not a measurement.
{"formula": "Cr2O3F", "space_group": "Imma", "property": "magnetocrystalline anisotropy and orbital moments", "method": {"name": "r²SCAN with spin–orbit coupling, by second variation with a local stand-in for r²SCAN's exchange–correlation kernel in the spins' response", "program": "dft", "known_error": "On 20 ferromagnetic metals in our tests, given their measured structures and orders, it had the measured easy direction for 15 and the anisotropy constant within a factor of two for 10, but another order can reverse its sign."}, "notes": ["The finest k-mesh has 2,744 points, with 76 empty bands and a smearing of 0.1 eV.", "An element's sites are numbered as they come in the structure.", "The remaining notes are on the crystal's structure and ground state.", "r²SCAN+U can choose the wrong magnetic order, or give one to a crystal that really has none."], "caution": "Some of these results are doubtful; see the notes after them.", "structure": {"cell": {"a": 5.876, "b": 6.25, "c": 6.543}, "sites": [["Cr", "4c", 0.25, 0.25, 0.25], ["Cr", "4e", 0, 0.25, 0.7174], ["O", "4e", 0, 0.25, 0.4381], ["O", "8g", 0.25, 0.5555, 0.25], ["F", "4e", 0, 0.25, 0.05]], "relaxed_in": "r²SCAN+U (U = 1 eV on Cr)", "starting_structure": "a calculated one from the Alexandria database"}, "values": {"anisotropy_constant_MJ_per_m3": null}, "ground_state": {"method": "r²SCAN+U", "program": "dft", "energy_above_hull_meV_per_atom": 29, "magnetic_order": "ferromagnetic"}, "notes_on_the_results": {"notes": ["None of the figures below is given as a value, since it is an oxide or a halide that comes out as a metal, which is often false and then spoils the anisotropy.", "Spin–orbit coupling is added to the collinear state by second variation. In r²SCAN the spin moments within atomic spheres are Cr1 2.22, Cr2 1.97, O1 −0.07, O2 −0.06 μB. This calculation leaves out the U, so its moments and gap differ from the ground state's. The net spin moment gives μ₀M = 0.97 T.", "The easiest direction comes out as c. Spins along a cost 0.0183 meV per magnetic atom more, and along b, the hardest, 0.0342. The barrier between the first two is K = 0.098 MJ/m³, to within about 0.020 from the k-points and their smearing.", "Orbital moments within atomic spheres, in second variation, with the spins along c and then along a, and positive where parallel to the atom's spin: Cr1 −0.024 and −0.026; Cr2 −0.036 and −0.030 μB.", "The remaining notes are on the crystal's structure and ground state.", "The crystal comes out as a metal with its U, which suits insulators: a U favours moments, and an order of charges or orbitals that would open a gap can be missed."]}, "run_times": {"this_property": ["r²SCAN single point with force-theorem magnetic anisotropy, 2 runs (12 atoms, 7×7×7 k-mesh, spin-polarised): 31 s and 2.2 min (14×14×14 k-mesh for the non-self-consistent bands) on 16 vCPUs (Intel Xeon).", "pymatgen, Ewald sums of magnetic dipoles: 1 s on 4 vCPUs (AMD EPYC).", "Together these used 43 vCPU-minutes."]}}